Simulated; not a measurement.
{"formula": "TaNb4Ni4P4", "space_group": "I4/m", "property": "electric field gradients and quadrupole couplings", "method": {"name": "r²SCAN", "program": "our DFT code", "known_error": "In our tests on 74 crystals, 83 quadrupole couplings of various elements lay typically 10% from the measured ones, and within 25% four times in five, though small ones can be far off."}, "notes": ["The gradients are for atoms at rest. Vzz is the tensor's principal value of largest size. A coupling is the size of eQVzz/h, for the isotope's tabulated quadrupole moment Q (Stone, IAEA, INDC(NDS)-0833, 2021).", "Spin–orbit coupling is left out, which can move the gradients at and beside Ta. In our tests it moved some heavy elements' by next to nothing, and Bi's in Bi₂Se₃ by over half.", "The gradient at Ni is less sure than the known error says. In our repeats of gradients over 0.3 × 10²¹ V/m² that passed our other checks, our DFT code's and VASP's sizes differed by over a quarter at 17 of 48 sites of Ni and 12 of 44 of Ir, against 4% of all others."], "caution": "Some of these results are doubtful; see the notes after them.", "structure": {"cell": {"a": 9.921, "c": 3.51}, "sites": [["Ta", "2a", 0, 0, 0], ["Nb", "8h", 0.3057, 0.3688, 0], ["Ni", "8h", 0.1098, 0.5843, 0], ["P", "8h", 0.0548, 0.2605, 0]], "relaxed_in": "r²SCAN", "starting_structure": "a calculated one, made by putting other elements into a structure from the Materials Project or the Crystallography Open Database and relaxing it with the learned potential PET-OMat"}, "values": {"sites": {"Ta": {"Vzz_1e21_V_per_m2": -8.18, "asymmetry": 0.0, "isotope": "181Ta", "quadrupole_coupling_size_MHz": 627, "highest_NQR_line_MHz": 134}, "Nb": {"Vzz_1e21_V_per_m2": -3.94, "asymmetry": 0.34, "Vzz_axis": "at right angles to c", "isotope": "93Nb", "quadrupole_coupling_size_MHz": 30.5, "highest_NQR_line_MHz": 5.03}, "Ni": {"Vzz_1e21_V_per_m2": -2.59, "asymmetry": 0.45, "isotope": "61Ni", "quadrupole_coupling_size_MHz": 10.1, "highest_NQR_line_MHz": 5.24}, "P": {"Vzz_1e21_V_per_m2": 1.41, "asymmetry": 0.87}}}, "ground_state": {"method": "r²SCAN", "program": "our DFT code", "energy_above_hull_meV_per_atom": 0, "magnetic_order": "none"}, "notes_on_the_results": {"notes": ["By Löwdin's projections, Nb's d orbitals hold 4.49 electrons, and dxy + dx²−y² − (dxz + dyz)/2 − dz² is −0.11, with z along the axis of Vzz. These counts move charge from anions to cations, so they compare only between sites with like neighbours, and to about 0.03 electron. A positive imbalance makes Vzz more positive, but uneven p orbitals, which aren't counted, often outweigh it.", "At Ta, Ni and P, a coarser mesh of k-points may change the gradient by up to a quarter, or by 0.04 × 10²¹ V/m² where it is small.", "Where the asymmetry is near 1, Vzz's sign and axis say little."]}, "run_times": {"this_property": ["Our DFT code, r²SCAN single point with electric field gradients, 2 runs (13 atoms): 14 s (648 k-points) and 17 s (1,296 k-points) on 16 vCPUs (AMD EPYC).", "Our DFT code, r²SCAN single point (13 atoms, 648 k-points): 20 s on 16 vCPUs (AMD EPYC).", "Together these used 14 vCPU-minutes."]}}